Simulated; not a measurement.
{"formula": "CuSO4·5H2O", "space_group": "P-1", "property": "the band gap in LAK, TASK, mTASK or HLE17, semilocal stand-ins for a hybrid", "method": {"name": "a meta-GGA made for gaps, starting from the crystal as relaxed in r²SCAN+rVV10", "program": "VASP 6.6.1", "settings": {"functional": "LAK"}, "run_in": "LAK", "in_general": "Each meta-GGA is self-consistent on the ground state's structure and magnetic order, without spin–orbit coupling. Against measured gaps, our mean signed errors for s–p semiconductors and for insulators over 4.5 eV were: TASK +0.1 and −0.5 eV, mTASK +0.4 and +0.5, LAK −0.2 and −2.4, HLE17 −0.3 and −1.7, and r²SCAN −0.6 and −2.5. All were low for oxides with empty d shells, and TASK averaged −0.7 in oxides and fluorides. VASP gives the levels, and our own scripts find the band edges. Any check in GPAW calls Libxc through a wrapper of our own for LAK and HLE17, and makes some of its PAW files afresh."}, "structure": {"cell": {"a": 5.948, "b": 6.005, "c": 10.464, "alpha": 77.26, "beta": 82.44, "gamma": 72.66}, "sites": [["Cu", "1a", 0, 0, 0], ["Cu", "1g", 0, 0.5, 0.5], ["H", "2i", 0.0792, 0.1904, 0.7054], ["H", "2i", 0.1222, 0.3093, 0.0946], ["H", "2i", 0.16, 0.6358, 0.8835], ["H", "2i", 0.2237, 0.788, 0.5136], ["H", "2i", 0.24, 0.6039, 0.6489], ["H", "2i", 0.2988, 0.9026, 0.3063], ["H", "2i", 0.3293, 0.1703, 0.6247], ["H", "2i", 0.333, 0.0974, 0.3737], ["H", "2i", 0.3391, 0.1824, 0.8735], ["H", "2i", 0.4267, 0.8942, 0.8896], ["S", "2i", 0.3813, 0.5109, 0.216], ["O", "2i", 0.0165, 0.7329, 0.9242], ["O", "2i", 0.1356, 0.6929, 0.5789], ["O", "2i", 0.1572, 0.2052, 0.6173], ["O", "2i", 0.2106, 0.7491, 0.1874], ["O", "2i", 0.2909, 0.0345, 0.8967], ["O", "2i", 0.3388, 0.3949, 0.3531], ["O", "2i", 0.3662, 0.3617, 0.1237], ["O", "2i", 0.3699, 0.9248, 0.3797], ["O", "2i", 0.3747, 0.4585, 0.8008]], "relaxed_in": "r²SCAN+rVV10", "starting_structure": "a calculated one from the Materials Project"}, "values": {"band_gap_in_LAK_in_eV": 1.99, "excess_of_the_least_direct_gap_over_the_band_gap_in_LAK_in_eV": 0.02}, "notes_on_the_results": {"notes": ["Band gap in LAK, by VASP, on the structure and in the magnetic order that r²SCAN+rVV10 gave: 1.99 eV, indirect, from the zone-boundary point k = (0, 0.5, 0.5) to the zone-boundary point k = (0.5, 0, 0). Both edges belong to the minority spin. The least direct gap within one spin is 2.01 eV, at the zone-boundary point k = (0, 0.5, 0.5). Here k is in the reciprocal axes of the conventional cell.", "Band gap in r²SCAN+rVV10 itself, by our DFT code in the ground state: 1.59 eV, indirect, from the zone-boundary point k = (0, 0.5, 0.5) to the zone-boundary point k = (0.5, 0, 0).", "Moments within atomic spheres in LAK: Cu 0.79 μB (r²SCAN+rVV10 has 0.76)."]}, "run_times": {"this_calculation": ["VASP, LAK ground state and band-edge search, including its r²SCAN start (42 atoms, 32 k-points, spin-polarised): 51 min on 16 vCPUs (AMD EPYC)."]}}